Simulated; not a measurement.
{"formula": "Zr2AgZn", "space_group": "P4mm", "property": "electric field gradients and quadrupole couplings", "method": {"name": "r²SCAN", "program": "dft", "known_error": "In our tests on 74 crystals, 83 quadrupole couplings of various elements lay typically 10% from the measured ones, and within 25% four times in five, though small ones can be far off."}, "notes": ["The gradients are for atoms at rest. Vzz is the tensor's principal value of largest size. A coupling is the size of eQVzz/h, for the isotope's tabulated quadrupole moment Q (Stone, IAEA, INDC(NDS)-0833, 2021). A site's number counts its element's sites in the structure's order."], "caution": "Some of these results are doubtful; see the notes after them.", "structure": {"cell": {"a": 3.165, "c": 7.768}, "sites": [["Zr", "1a", 0, 0, 0], ["Zr", "1b", 0.5, 0.5, 0.2842], ["Ag", "1a", 0, 0, 0.555], ["Zn", "1b", 0.5, 0.5, 0.7472]], "relaxed_in": "r²SCAN", "starting_structure": "a calculated one from the Open Quantum Materials Database"}, "values": {"sites": {"Zr1": {"Vzz_1e21_V_per_m2": -1.76, "asymmetry": 0.0, "isotope": "91Zr", "quadrupole_coupling_size_MHz": 7.51, "highest_NQR_line_MHz": 2.25}, "Zr2": {"Vzz_1e21_V_per_m2": -2.03, "asymmetry": 0.0, "isotope": "91Zr", "quadrupole_coupling_size_MHz": 8.65, "highest_NQR_line_MHz": 2.6}, "Ag": {"Vzz_1e21_V_per_m2": -3.85, "asymmetry": 0.0}, "Zn": {"Vzz_1e21_V_per_m2": -1.39, "asymmetry": 0.0, "Vzz_axis": "along c", "isotope": "67Zn", "quadrupole_coupling_size_MHz": 4.1, "highest_NQR_line_MHz": 1.23}}}, "ground_state": {"method": "r²SCAN", "program": "dft", "energy_above_hull_meV_per_atom": 90, "magnetic_order": "none"}, "notes_on_the_results": {"notes": ["At Zr1, Zr2 and Ag, a coarser mesh of k-points may change the gradient by up to a quarter, or by 0.04 × 10²¹ V/m² where it is small."]}, "run_times": {"this_property": ["r²SCAN single point with electric field gradients (4 atoms, 12,500 k-points): 45 s on 16 vCPUs (Intel Xeon).", "r²SCAN single point with electric field gradients (4 atoms, 5,054 k-points): 65 s on 4 vCPUs (Intel Xeon).", "Together these used 16 vCPU-minutes."]}}